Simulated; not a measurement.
{"formula": "OsS2", "space_group": "Pa-3", "property": "a calculation that gave no result", "of": "the paramagnet's gap, local moments and mass enhancement, from its d electrons' repulsion", "method": {"name": "DFT+DMFT, starting from the crystal as relaxed in r²SCAN", "program": "Quantum ESPRESSO 7.5", "settings": {"double_counting": "fixed", "kelvin": 600, "anion_u": true}, "in_general": "Dynamical mean-field theory solves open d shells' density–density repulsion by quantum Monte Carlo, without magnetic order, spin–orbit coupling or correlations between atoms. It starts from DFT, with a fixed U lowering anions' p levels. U is from linear response (±0.5 eV), and J 70% of the atom's. Gaps are mostly within 1 eV of measurement (Fe₂O₃'s is nearly doubled), γ within about threefold. Some Mott insulators stay metallic. Its bands are r²SCAN's, or PBEsol's if that loop fails, lets a d count run away or loses a high spin. In our tests its gaps on r²SCAN's and PBEsol's bands differed by up to about 0.8 eV, either way. On r²SCAN's its γ was lower in 9 of 10 metals, typically by 15%, and so further below measurement in 8. On r²SCAN's bands over a third of the high-spin oxides of Mn, Fe and Co didn't settle, and so got no values. On PBEsol's, the fluoride MnF₂'s gap is 2 to 4 eV too narrow. Quantum ESPRESSO gives the bands and U. TRIQS gives the orbitals and lattice sums, and w2dynamics the Monte Carlo, which TRIQS repeats. Our own scripts run the loop, fit the self-energy, and derive gaps, masses and γ."}, "notes": ["Its times may leave out other runs that it had begun."], "structure": {"cell": {"a": 5.638}, "sites": [["Os", "4a", 0, 0, 0], ["S", "8c", 0.385, 0.385, 0.385]], "relaxed_in": "r²SCAN", "starting_structure": "a measured one from the Crystallography Open Database"}, "notes_on_the_results": {"notes": ["In PBEsol without spin, the d shell of Os has under 0.25 states in the nearest 1.5 eV of the filled bands or of the empty ones. That is this method's cut-off, so it finds no open shell to correlate."]}, "run_times": {"this_calculation": ["Quantum ESPRESSO, PBEsol ground state with its orbital projections (12 atoms): 8 s on 16 vCPUs (Intel Xeon)."]}}